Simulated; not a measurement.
{"formula": "Ba7In2SbN2", "space_group": "Cmmm", "property": "plasma frequency and Fermi velocity", "method": {"name": "r²SCAN+rVV10", "program": "The DFT code and BoltzTraP2 26.3.1", "known_error": "In our tests on 28 metals, its plasma frequencies missed the measured ones by 13% in the median and were mostly too high, most of all in the magnets Fe and FeSn, at 1.7 and 2.6 times the measured."}, "notes": ["BoltzTraP2 interpolated the bands from 651 irreducible k-points. The sums over the Fermi surface are at 300 K, without spin–orbit coupling. The plasma frequency is Drude's, unscreened. All electrons are taken to have one mean free path λ, which isn't calculated. Correlations that make electrons heavier are left out.", "These are the figures of the magnetic order that is given, and can change much with that order."], "caution": "The crystal's structure or ground state is in some doubt; see the notes after the results.", "values": {"plasma_frequency_eV": 1.24, "rms_fermi_velocity_1e5_m_per_s": 2.57, "resistivity_times_mean_free_path_1e-16_ohm_m2": 84.8, "lowest_plasma_frequency_eV": 0.49, "highest_plasma_frequency_eV": 1.49, "resistivity_times_mean_free_path_along_best_axis_1e-16_ohm_m2": 59.5, "resistivity_times_mean_free_path_along_worst_axis_1e-16_ohm_m2": 479, "spin_polarisation_of_current_percent": -70}, "structure": {"cell": {"a": 5.403, "b": 26.563, "c": 5.582}, "sites": [["Ba", "2a", 0, 0, 0], ["Ba", "4i", 0, 0.2013, 0], ["Ba", "4i", 0, 0.4041, 0], ["Ba", "4j", 0, 0.1098, 0.5], ["In", "4j", 0, 0.2888, 0.5], ["Sb", "2c", 0.5, 0, 0.5], ["N", "4i", 0, 0.1048, 0]], "relaxed_in": "r²SCAN+rVV10", "starting_structure": "a calculated one, made by putting other elements into a structure from the Materials Project or the Crystallography Open Database and relaxing it with the learned potential PET-OMat"}, "ground_state": {"method": "r²SCAN+rVV10", "program": "dft", "energy_above_hull_meV_per_atom": 38, "magnetic_order": "ferromagnetic", "kind_of_order_is_decided_in_this_method": false}, "notes_on_the_results": {"notes": ["The plasma frequency is 1.49 eV along c, 1.48 along a and 0.49 along b, with a root mean square of 1.24.", "The resistivity times λ is 59.5 × 10⁻¹⁶ Ω m² along c, 60.7 along a and 479 along b, with a harmonic mean of 84.8.", "The mean plasma frequency is 0.48 eV for the majority spin and 1.15 eV for the minority spin, which add in squares. In these sums the two spins have 0.04 and 0.26 states per eV and atom, with root-mean-square velocities of 2.74 and 2.54 × 10⁵ m/s. With one relaxation time, the current's spin polarisation is 70%, in favour of the minority spin.", "The remaining notes are on the crystal's structure and ground state.", "The magnetic order is undecided, since a rougher run with opposed spins, which are slight within the atomic spheres, ended near or below parallel spins and wasn't followed up. DFT often gives a metal weak moments that the real one lacks, so this one's may not be real."]}, "run_times": {"this_property": ["r²SCAN+rVV10 single point with band energies, 7 runs (12 atoms, 270 k-points, spin-polarised): from 37 s (bands at 50 k-points) to 79 s (bands at 651 k-points) on 16 vCPUs (AMD EPYC), summing to 7.1 min.", "BoltzTraP2, band interpolation and Boltzmann transport, 4 runs (12 atoms, 13 bands): from 2 s (108 irreducible k-points) to 5 s (651 irreducible k-points) on 4 vCPUs (AMD EPYC), summing to 13 s.", "Together these used 1.9 vCPU-hours."]}}